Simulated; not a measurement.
{"formula": "Ag2GeSeS2", "space_group": "Cmc2_1", "property": "dielectric response", "method": {"name": "r²SCAN perturbation theory, at 0 K", "program": "dft", "known_error": "In our tests against measurements, in r²SCAN, electronic permittivities over 5, in transition metals' compounds, were typically 16% too high (12 crystals), and static ones under 20 in those compounds were 13% off (10, mostly measured at room temperature)."}, "notes": ["In our tests on crystals that have gaps under 1.5 eV and no Pb or Bi, the electronic permittivity was up to 40% off.", "The indices and the reflectance, at normal incidence, hold well below the gap and above the vibrations, and the polarisability is by Clausius and Mossotti's relation. A single permittivity is a mean over directions, and the single index and the reflectance follow from the mean electronic permittivity. The principal indices are listed lowest first, and the birefringence is their spread.", "Tensors have x along a and y in the plane of a and b, and a Born tensor is that of the atom at its site's listed position, with a row for each direction of the field.", "The listed frequencies are harmonic, at Γ and transverse, with each degenerate set given once. Stability away from Γ wasn't calculated.", "The static permittivity is for a cell that keeps its shape, so it leaves out any part from a piezoelectric strain.", "The remaining notes are on the crystal's structure and ground state.", "r²SCAN puts Cu's and Ag's filled d levels too high, so such a compound's gap is typically 0.6 to 1.1 eV too narrow, and can close."], "caution": "Some of these results are doubtful; see the notes after them.", "values": {"static_permittivity": 11.0, "electronic_permittivity": 7.89, "ionic_permittivity": 3.09, "refractive_index": 2.81, "principal_refractive_indices": [2.681, 2.789, 2.949], "birefringence": 0.268, "reflectance_below_the_gap": 0.225, "electronic_polarisability_Å3_per_formula_unit": 23.5, "static_permittivity_tensor": [[10.1, 0, 0], [0, 10.4, 0], [0, 0, 12.4]], "electronic_permittivity_tensor": [[7.19, 0, 0], [0, 7.78, 0], [0, 0, 8.7]], "born_charges_e": [{"site": "Ag", "mean": 1.14, "tensor": [[1.12, -0.02, -0.03], [0.13, 1.15, -0.04], [-0.11, 0.05, 1.15]]}, {"site": "Ge", "mean": 3.02, "tensor": [[2.87, 0, 0], [0, 2.87, 0.65], [0, -0.55, 3.33]]}, {"site": "Se", "mean": -1.77, "tensor": [[-0.67, 0, 0], [0, -2.0, -1.0], [0, -0.89, -2.64]]}, {"site": "S", "mean": -1.76, "tensor": [[-2.22, 0.45, 0.29], [0.65, -1.58, -0.26], [0.27, -0.12, -1.5]]}], "infrared_active_frequencies_cm-1": [30, 37, 48, 52, 52, 64, 83, 100, 101, 117, 140, 141, 197, 207, 209, 219, 225, 232, 236, 243, 248, 256, 369, 388, 405], "permittivity_that_each_adds": [0.13, 0.07, 0.16, 0.0, 0.0, 0.11, 0.04, 0.33, 0.18, 0.02, 0.0, 0.0, 0.01, 1.0, 0.09, 0.13, 0.13, 0.01, 0.01, 0.15, 0.02, 0.06, 0.15, 0.03, 0.27], "other_optical_frequencies_cm-1": [24, 28, 68, 119, 134, 220, 230, 405], "highest_polar_longitudinal_frequency_cm-1": 427}, "structure": {"cell": {"a": 11.938, "b": 7.113, "c": 6.653}, "sites": [["Ag", "8b", 0.1678, 0.1428, 0], ["Ge", "4a", 0, 0.3344, 0.4588], ["Se", "4a", 0, 0.347, 0.8302], ["S", "8b", 0.1554, 0.1912, 0.3758]], "relaxed_in": "r²SCAN", "starting_structure": "a calculated one, made by putting other elements into a structure from the Materials Project or the Crystallography Open Database and relaxing it with the learned potential PET-OMat"}, "ground_state": {"method": "r²SCAN", "program": "dft", "energy_above_hull_meV_per_atom": 9, "magnetic_order": "none"}, "notes_on_the_results": {"notes": ["The k-mesh may be coarse for the vibrations. It wasn't refined further, since a small error in their forces would change the static permittivity by under 4%.", "The least direct gap is only 0.85 eV in r²SCAN, whose gaps are usually too narrow, so the electronic permittivity and the figures that grow with it may be too large. In our tests r²SCAN's ε∞ was 7% above measurement in GaAs, but 29% in Cu₂O, whose band edge has d states.", "Of the 3.09 that the ions add to the mean permittivity, 1.00 comes from the vibration at 207 cm⁻¹ (kinetic energy 40% Ge, 34% S and 20% Se), 0.33 from that at 100 cm⁻¹ (51% Ag and 34% Se) and 0.27 from that at 405 cm⁻¹ (66% S and 34% Ge). The lowest vibration that adds 0.1 or more is at 30 cm⁻¹ (76% Ag and 13% S), and adds 0.13. The polar vibrations' mean frequency, weighted by what each adds and taken over inverse squares, is 89 cm⁻¹.", "The lowest optical vibration's kinetic energy is 86% Ag and 13% S, and the highest one's 66% S and 34% Ge."]}, "run_times": {"this_property": ["r²SCAN DFPT Γ-point phonons, permittivity and Born charges with their ground state (12 atoms, 96 k-points, further k-points of its own for the field's response): 8 s on one H100 GPU."]}}